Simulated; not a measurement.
{"formula": "CuCd(SeO3)2", "space_group": "P2_1/c", "property": "band gap and magnetic moments under pressure", "method": {"name": "r²SCAN, from cells of slightly less and more volume with the shape and atoms relaxed, at 0 K", "program": "dft", "known_error": "In our tests of r²SCAN on nine mostly stiff crystals without moments, the gap's dE/d ln V was on average 1.0 eV from the measured one and its dE/dP 7 meV per GPa, though a soft crystal's error per GPa can be many times that, and those tests say nothing of a magnet's slopes."}, "notes": ["The remaining notes are on the crystal's structure and ground state.", "r²SCAN can choose the wrong magnetic order, or give one to a crystal that really has none."], "caution": "Some of these results are doubtful; see the notes after them.", "values": {"gap_slope_with_pressure_meV_per_GPa": -6.4, "gap_slope_with_log_volume_eV": 0.25, "least_direct_gap_slope_with_log_volume_eV": 0.23, "log_moment_slope_with_log_volume": 0.05, "hydrostatic_bulk_modulus_GPa": 38.6}, "structure": {"cell": {"a": 7.495, "b": 10.497, "c": 7.285, "beta": 93.77}, "sites": [["Cu", "4e", 0.1842, 0.0837, 0.4755], ["Cd", "4e", 0.241, 0.0466, 0.0173], ["Se", "4e", 0.0657, 0.7217, 0.7471], ["Se", "4e", 0.4437, 0.6044, 0.1962], ["O", "4e", 0.0417, 0.6244, 0.9314], ["O", "4e", 0.0422, 0.6135, 0.5718], ["O", "4e", 0.141, 0.2063, 0.2726], ["O", "4e", 0.2842, 0.0134, 0.7101], ["O", "4e", 0.3678, 0.012, 0.3315], ["O", "4e", 0.4797, 0.633, 0.4236]], "relaxed_in": "r²SCAN", "starting_structure": "a measured one from the Crystallography Open Database"}, "ground_state": {"method": "r²SCAN", "program": "dft", "energy_above_hull_meV_per_atom": 0, "band_gap_eV": 1.74, "magnetic_order": "antiferromagnetic"}, "notes_on_the_results": {"notes": ["With 2% less and more volume (steps of 0.02 in ln V), and the shape and atoms relaxed, in the same magnetic order, the pressure changes by +0.86 and −0.68 GPa, which is a bulk modulus of 38.6 GPa. Each 1% of volume changes a by 0.04%, b by 0.71% and c by 0.26%, and the angles too.", "The r²SCAN gap changes by −5 meV when squeezed and by +5 meV when stretched, so dE/d ln V is 0.25 eV and dE/dP is −6.4 meV per GPa.", "The gap stays direct, so the least direct gap has nearly the same slope.", "The integral of the spin density's size, which is 0.11 μB per atom, changes by −0.10% when squeezed and by +0.11% when stretched, so d ln m/d ln V is 0.05.", "A slope of under 1 eV in the volume is within the method's error, so even its sign is unsure.", "The remaining notes are on the crystal's structure and ground state.", "Without a U, the gap in r²SCAN of a compound with moments on an open d shell can be several times too narrow."]}, "run_times": {"this_property": ["r²SCAN relaxation in a fixed cell, 9 runs (80 atoms, 40 k-points, spin-polarised): from 2.3 min (5 steps) to 11 min (6 steps) on 16 vCPUs, summing to 52 min.", "r²SCAN single point with band energies, 3 runs (80 atoms, 40 k-points, spin-polarised): from 2.9 min (bands at 19 k-points) to 6.0 min (bands at 18 k-points) on 16 vCPUs (Intel Xeon), summing to 15 min.", "Together these used 18 vCPU-hours."]}}